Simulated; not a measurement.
{"subject": "A step of wet etching: the Si–O bond of SiF₃–OSi(OH)₃, attacked in water by HF, with no further water molecules", "context": "The cluster is a free molecule that stands for one site of SiO₂, with no lattice to hold it. The etchant is met in dilute HF. Clusters and etchants are crossed systematically, so this needn't be a workable etch, and one step's rate isn't a film's etch rate.", "cluster_smiles": "O[Si](O)(O)[O:2][Si:1](F)(F)F", "etchant_smiles": "[FH:3]", "numbered_atoms": "1 is the centre, 2 leaves it, and 3 or an atom like it attacks. Protons on N, O, S and halogens are free to move, so the names are of the starting forms.", "total_charge": 0, "method": {"search": "A learned potential (OrbMol-v2), with a correction for the solvent that we fitted to DFT, searched at random for the complexes, intermediates and saddles, with protons passing directly or by way of the other molecules. It kept only paths on which the named etchant breaks the named bond, though a water may bind the centre too, and which leave the cluster's other bonds whole. So an attack by another of the molecules, on another bond or on a capping group may be faster. Most of that search ran on a quicker network that we taught to copy the potential, which then refined the lowest. All structures are closed shells, so no path by way of radicals, or of the solid's own electrons and holes, was searched.", "structures_and_vibrations": "B3LYP-D4 in PySCF, in a C-PCM continuum of water with SMD's radii (but at least 2 Å for metals), then converged the lowest candidates, followed each saddle downhill to both its ends by relaxations in short steps, and gave the vibrations, by differences of its forces. Its basis is def2-SVP on H to F, and def2-TZVP on heavier atoms without the main groups' f functions, with diffuse functions on N, chalcogens and halogens. Every structure, vibration and energy here is from DFT or beyond. ", "energies": "Final energies are single points by PySCF, in the def2-TZVPD basis with density fitting, in SMD's continuum of water at 25 °C, with SMD18's radii for Br and I and at least 2 Å for each metal. Elements past Kr have def2's scalar-relativistic core potentials, and there is no other relativity, no spin–orbit coupling and no counterpoise correction. The second continuum is C-PCM, with 1.2 times the van der Waals radii (1.32 Å for H, and at least 2.4 Å for metals) and no surface tensions. The values in a vacuum are on the same structures. There most ions with two or more negative charges don't bind their last electrons, which only the basis holds in. CCSD(T) is a composite estimate of its basis limit in a vacuum, with ωB97M-V's solvation energy added: Hartree–Fock in quadruple zeta, MP2's correlation extrapolated from triple and quadruple zeta (both by PySCF), and Psi4's DLPNO-CCSD(T) less its local MP2 in triple zeta, with its normal cut-offs, but for a tight one on pairs and looser ones on triples. The bases are jun-cc-pV(n+d)Z for H, B to F and Al to Cl, cc-pwCVnZ for the d block, and aug-cc-pwCVnZ less its highest diffuse shell for the heavier p block, with core potentials from Cu on. The d block's outer cores and the heavier p block's d shells are correlated, and other cores are frozen. On 14 small reactions of ours, the local approximation was 0.014 eV (0.6% of their mean size) from canonical CCSD(T) on average, and at most 0.04 eV (3%), and bound every complex a little too weakly.", "charges_and_bond_orders": "Charges, Wiberg's bond orders (both in intrinsic atomic orbitals) and frontier levels are ωB97M-V's in SMD. Atoms are numbered by their lines in that point's own structure, and angles are in degrees.", "free_energies": "A free energy adds to each method's energy the zero-point and thermal terms of a rigid rotor and harmonic oscillator, with Grimme's free-rotor entropy for soft modes, at 1 mol/L. Each state is the lowest arrangement that was found for it, with no symmetry number or entropy of conformers, so values are for one bond. Changes of conformer and of hydrogen bonds, the moves of protons away from an intermediate's centre or within the reactants' and products' complexes, and a metal's uptake of water are all taken to be fast.", "barriers_and_rates": "The barrier is the largest rise in free energy along the path, from the separate reactants, their complex, or any intermediate that is reached before that rise's top. B3LYP-D4, with estimated thermal terms, judges which minima off the path are so reached. But where such a minimum seemed deep enough to raise the barrier, and its way in lay within about 30 kJ/mol of that top, ωB97M-V at 25 °C settles it for all methods. Every method's barrier is along the path that is lowest by ωB97M-V, which needn't be its own lowest. Rates are Eyring's, with no tunnelling or recrossing. The continuum is that of pure water at 25 °C at every temperature, which is a rough stand-in for a hot or concentrated bath, and its own entropy is counted in the energy. Bringing molecules together costs a gas's entropy here, so a barrier from the separate reactants probably grows too fast with temperature, by roughly 15 kJ/mol in 100 K, and these rates give no reliable activation energy."}, "known_errors": "These calculations missed their check against measurements, in every method. On 31 measured rates of molecules in water, ωB97M-V's barriers are 13 kJ/mol (17%) off on average, which is over a hundredfold in rate. It orders 49 of 53 clearly different pairs of molecules' rates rightly, but its differences are about as far off as the measured ones are large. Against 19 etch rates of Si, Ge and their compounds, each taken as one site's barrier, it's 27 kJ/mol (30%) off, and orders only 16 of 21 clear pairs rightly, so it doesn't predict selectivities. Its 22 activation energies are 30 kJ/mol (51%) too low on average. No molecule tested an oxidation, fluoride's attack on Si, or any bond of Si or Ge but Si–O, and nothing tested HfO₂, ZrO₂, a low-k film or any III–V compound but AlN. For Si–O bonds, ωB97M-V's barriers are 13 kJ/mol (19%) too high on average for four methylsiloxanes with H₃O⁺ and OH⁻, but 30 (30%) too low against six etch rates of silica. In our own tests, three new searches in place of the one, with an earlier and less thorough way of following them up, moved 102 barriers by 4 kJ/mol (6%) on average, 13 of them by over 10, and by at most 26. Converging and vibrating the structures again in a triple-zeta basis on every atom moved 21 smaller cases' barriers by 1.2 kJ/mol (1.4%) on average, and by at most 4. The forces leave out the grid's response. Adding it, on a finer grid, moved 34 structures' free energies by 0.3 kJ/mol on average (0.4% of a typical barrier), and by at most 3.", "separate_reactants": {"about": "The zero of every level is the cluster alone at 1 mol/L, and the etchant together with its waters at 1 mol/L, each in the continuum.", "cluster": {"centre": "Si6", "centre's_charge": 2.16, "centre's_neighbours": [{"atoms": "Si6–O5", "group": "O(Si), which leaves", "length_ang": 1.58, "bond_order": 0.79, "charge": -1.03, "hydrogen_bonds_accepted": 0}, {"atoms": "Si6–F7", "group": "F", "length_ang": 1.584, "bond_order": 0.66, "charge": -0.57, "hydrogen_bonds_accepted": 0, "angle_from_the_leaving_atom": 112}, {"atoms": "Si6–F8", "group": "F", "length_ang": 1.582, "bond_order": 0.67, "charge": -0.57, "hydrogen_bonds_accepted": 0, "angle_from_the_leaving_atom": 111}, {"atoms": "Si6–F9", "group": "F", "length_ang": 1.584, "bond_order": 0.66, "charge": -0.57, "hydrogen_bonds_accepted": 0, "angle_from_the_leaving_atom": 112}], "highest_filled_eV": -11.769, "lowest_empty_eV": 0.443, "imaginary_modes_counted_as_real_per_cm": ["36i"]}, "etchant_with_its_waters": {"molecules": "HF", "highest_filled_eV": -14.328}}, "mechanism": "associative: the centre takes a new group, and the bond breaks afterwards", "lowest_path_found": [{"point": "the reactants' complex", "molecules": "Si₂H₃O₄F₃ + HF", "free_energy_at_25_C_kJ_per_mol": {"ωB97M-V": 10.1, "PBE0-D3(BJ)": 7.4, "r²SCAN-D4": 5.4, "LC-ωPBE-D3(BJ)": 10.1, "CCSD(T)": 11.7, "ωB97M-V in C-PCM": 10.5}, "energy_without_thermal_terms_by_ωB97M-V_kJ_per_mol": -27.8, "centre": "Si6", "centre's_charge": 2.16, "centre's_neighbours": [{"atoms": "Si6–O5", "group": "O(Si), which leaves", "length_ang": 1.577, "bond_order": 0.78, "charge": -1.02, "hydrogen_bonds_accepted": 0}, {"atoms": "Si6–F7", "group": "F", "length_ang": 1.582, "bond_order": 0.67, "charge": -0.56, "hydrogen_bonds_accepted": 0, "angle_from_the_leaving_atom": 112}, {"atoms": "Si6–F8", "group": "F", "length_ang": 1.583, "bond_order": 0.66, "charge": -0.57, "hydrogen_bonds_accepted": 0, "angle_from_the_leaving_atom": 111}, {"atoms": "Si6–F9", "group": "F", "length_ang": 1.582, "bond_order": 0.67, "charge": -0.56, "hydrogen_bonds_accepted": 0, "angle_from_the_leaving_atom": 112}]}, {"point": "saddle 1", "what": "Between the two ends of its descents, Si6–F10 forms and H14 moves from F10 to O5.", "unstable_mode_per_cm": "1092i", "that_mode_mostly_changes": ["F10–H14", "O5–H14"], "free_energy_at_25_C_kJ_per_mol": {"ωB97M-V": 101.8, "PBE0-D3(BJ)": 101.2, "r²SCAN-D4": 91.7, "LC-ωPBE-D3(BJ)": 101.6, "CCSD(T)": 115.2, "ωB97M-V in C-PCM": 105.2}, "energy_without_thermal_terms_by_ωB97M-V_kJ_per_mol": 71.8, "centre": "Si6", "centre's_charge": 2.12, "centre's_neighbours": [{"atoms": "Si6–O5", "group": "OH(Si), which leaves", "length_ang": 1.693, "bond_order": 0.58, "charge": -0.92, "hydrogen_bonds_accepted": 0}, {"atoms": "Si6–F7", "group": "F", "length_ang": 1.59, "bond_order": 0.66, "charge": -0.56, "hydrogen_bonds_accepted": 0, "angle_from_the_leaving_atom": 120}, {"atoms": "Si6–F8", "group": "F", "length_ang": 1.589, "bond_order": 0.66, "charge": -0.56, "hydrogen_bonds_accepted": 0, "angle_from_the_leaving_atom": 119}, {"atoms": "Si6–F9", "group": "F", "length_ang": 1.617, "bond_order": 0.6, "charge": -0.59, "hydrogen_bonds_accepted": 0, "angle_from_the_leaving_atom": 96}, {"atoms": "Si6–F10", "group": "F", "length_ang": 1.961, "bond_order": 0.31, "charge": -0.55, "hydrogen_bonds_accepted": 0, "angle_from_the_leaving_atom": 72}], "other_changing_bonds": [{"atoms": "O5–H14", "length_ang": 1.194, "bond_order": 0.41}, {"atoms": "F10–H14", "length_ang": 1.2, "bond_order": 0.35}], "other_imaginary_modes_counted_as_real_per_cm": ["6i"]}, {"point": "intermediate 1", "what": "an adduct", "molecules": "Si₂H₄O₄F₄", "free_energy_at_25_C_kJ_per_mol": {"ωB97M-V": 15.4, "PBE0-D3(BJ)": 20.6, "r²SCAN-D4": 11.7, "LC-ωPBE-D3(BJ)": 19.2, "CCSD(T)": 23.0, "ωB97M-V in C-PCM": 21.2}, "energy_without_thermal_terms_by_ωB97M-V_kJ_per_mol": -26.4, "centre": "Si6", "centre's_charge": 2.12, "centre's_neighbours": [{"atoms": "Si6–O5", "group": "OH(Si), which leaves", "length_ang": 1.972, "bond_order": 0.35, "charge": -0.83, "hydrogen_bonds_accepted": 0}, {"atoms": "Si6–F7", "group": "F", "length_ang": 1.604, "bond_order": 0.63, "charge": -0.58, "hydrogen_bonds_accepted": 0, "angle_from_the_leaving_atom": 84}, {"atoms": "Si6–F8", "group": "F", "length_ang": 1.605, "bond_order": 0.62, "charge": -0.57, "hydrogen_bonds_accepted": 0, "angle_from_the_leaving_atom": 84}, {"atoms": "Si6–F9", "group": "F", "length_ang": 1.601, "bond_order": 0.63, "charge": -0.58, "hydrogen_bonds_accepted": 0, "angle_from_the_leaving_atom": 86}, {"atoms": "Si6–F10", "group": "F", "length_ang": 1.632, "bond_order": 0.6, "charge": -0.6, "hydrogen_bonds_accepted": 0, "angle_from_the_leaving_atom": 178}]}, {"point": "held point 1", "what": "No lower saddle was found for this part, in which Si6–O5 breaks. In its place this is the structure relaxed with O5–Si6 held apart, from which DFT falls to the bonded side when it's let go.", "force_left_on_that_bond_eV_per_ang": 0.08, "free_energy_at_25_C_kJ_per_mol": {"ωB97M-V": 15.9, "PBE0-D3(BJ)": 19.8, "r²SCAN-D4": 11.2, "LC-ωPBE-D3(BJ)": 22.3, "CCSD(T)": 17.9, "ωB97M-V in C-PCM": 20.7}, "energy_without_thermal_terms_by_ωB97M-V_kJ_per_mol": -20.8, "centre": "Si6", "centre's_charge": 2.2, "centre's_neighbours": [{"atoms": "Si6–O5", "group": "OH(Si), which leaves", "length_ang": 2.917, "bond_order": 0.05, "charge": -0.89, "hydrogen_bonds_accepted": 0}, {"atoms": "Si6–F7", "group": "F", "length_ang": 1.58, "bond_order": 0.67, "charge": -0.56, "hydrogen_bonds_accepted": 0, "angle_from_the_leaving_atom": 179}, {"atoms": "Si6–F8", "group": "F", "length_ang": 1.571, "bond_order": 0.68, "charge": -0.56, "hydrogen_bonds_accepted": 0, "angle_from_the_leaving_atom": 74}, {"atoms": "Si6–F9", "group": "F", "length_ang": 1.572, "bond_order": 0.68, "charge": -0.56, "hydrogen_bonds_accepted": 0, "angle_from_the_leaving_atom": 73}, {"atoms": "Si6–F10", "group": "F", "length_ang": 1.573, "bond_order": 0.68, "charge": -0.55, "hydrogen_bonds_accepted": 0, "angle_from_the_leaving_atom": 73}]}, {"point": "the products' complex", "molecules": "SiH₄O₄ + SiF₄", "free_energy_at_25_C_kJ_per_mol": {"ωB97M-V": 15.8, "PBE0-D3(BJ)": 21.2, "r²SCAN-D4": 11.5, "LC-ωPBE-D3(BJ)": 23.4, "CCSD(T)": 19.8, "ωB97M-V in C-PCM": 20.7}, "energy_without_thermal_terms_by_ωB97M-V_kJ_per_mol": -22.4, "centre": "Si6", "centre's_charge": 2.18, "centre's_neighbours": [{"atoms": "Si6–O5", "group": "OH(Si), which leaves", "length_ang": 2.574, "bond_order": 0.11, "charge": -0.88, "hydrogen_bonds_accepted": 0}, {"atoms": "Si6–F7", "group": "F", "length_ang": 1.577, "bond_order": 0.67, "charge": -0.56, "hydrogen_bonds_accepted": 0}, {"atoms": "Si6–F8", "group": "F", "length_ang": 1.574, "bond_order": 0.67, "charge": -0.56, "hydrogen_bonds_accepted": 0}, {"atoms": "Si6–F9", "group": "F", "length_ang": 1.576, "bond_order": 0.67, "charge": -0.56, "hydrogen_bonds_accepted": 0}, {"atoms": "Si6–F10", "group": "F", "length_ang": 1.59, "bond_order": 0.65, "charge": -0.57, "hydrogen_bonds_accepted": 0}]}], "barrier": {"at_25_C_kJ_per_mol": {"ωB97M-V": 101.8, "PBE0-D3(BJ)": 101.2, "r²SCAN-D4": 91.7, "LC-ωPBE-D3(BJ)": 101.6, "CCSD(T)": 115.2, "ωB97M-V in C-PCM": 105.2}, "range_over_the_methods_kJ_per_mol": 23.5, "that_range_as_percent_of_ωB97M-V's_barrier": 23, "by_ωB97M-V_it_runs": "from the separate reactants to saddle 1", "its_parts_by_ωB97M-V_kJ_per_mol": {"energy_in_a_vacuum": 67.7, "the_continuum": 4.1, "zero_point_energy": -1.0, "thermal_enthalpy": -3.0, "minus_T_times_entropy": 34.0}, "the_same_rise_by_the_structures'_B3LYP-D4_kJ_per_mol": 111.4}, "rates": [{"celsius": 25, "barrier_by_ωB97M-V_kJ_per_mol": 101.8, "log10_of_the_rate_per_second_with_1_mol_per_L_of_etchant": {"ωB97M-V": -5.0, "PBE0-D3(BJ)": -4.9, "r²SCAN-D4": -3.3, "LC-ωPBE-D3(BJ)": -5.0, "CCSD(T)": -7.4, "ωB97M-V in C-PCM": -5.6}, "log10_of_the_dilute_rate_constant_from_the_separate_reactants_by_ωB97M-V_L_per_mol_s": -5.0}, {"celsius": 80, "barrier_by_ωB97M-V_kJ_per_mol": 108.0, "log10_of_the_rate_per_second_with_1_mol_per_L_of_etchant": {"ωB97M-V": -3.1, "PBE0-D3(BJ)": -3.0, "r²SCAN-D4": -1.6, "LC-ωPBE-D3(BJ)": -3.1, "CCSD(T)": -5.1, "ωB97M-V in C-PCM": -3.6}}], "net_reaction": {"about": "That bond's reaction with the neutral reagent, between separate molecules in the continuum with no explicit water, each at 1 mol/L but for water, which is pure. Against eight measured equilibria, ωB97M-V's net reactions are 28 kJ/mol (109%) too favourable for the four in which HF replaces a borate's OH, and 6 (47%) off on average for the rest. Against the NBS tables (Wagman et al., J. Phys. Chem. Ref. Data 11, Suppl. 2, 1982), ωB97M-V in SMD hydrates a lone HF 14 kJ/mol (43%) too weakly, and a water 4 kJ/mol (16%) too strongly, which by itself makes the side with HF too high.", "smiles": "F + O[Si](O)(O)O[Si](F)(F)F >> F[Si](F)(F)F + O[Si](O)(O)O", "free_energy_at_25_C_kJ_per_mol": {"ωB97M-V": -12.5, "PBE0-D3(BJ)": -11.0, "r²SCAN-D4": -15.7, "LC-ωPBE-D3(BJ)": -8.5, "CCSD(T)": -12.9, "ωB97M-V in C-PCM": -8.7}, "energy_without_thermal_terms_by_ωB97M-V_kJ_per_mol": -4.9}, "other_saddles_or_held_points": {"about": "These are the structures' own B3LYP-D4 energies, with no thermal terms, above the reactants' complex. None is on the paths above.", "list": [{"between": ["the reactants' complex", "an adduct"], "is_a_saddle": true, "energy_kJ_per_mol": 38.4, "changing_bonds_ang": ["O–H 1.18", "Si–F 1.99", "F–H 1.17"]}, {"between": ["the products' complex", "an adduct"], "is_a_saddle": false, "energy_kJ_per_mol": 150.2, "changing_bonds_ang": ["O–Si 3.37"]}]}, "starts_in_the_search": 16089, "series": ["Si–OSi(OH)₃, with OH or F on the centre, in which what changes is the number of F groups on the centre", "SiF–OSi(OH)₃, with F or OSi(OH)₃ on the centre, in which what changes is the number of OSi(OH)₃ groups on the centre", "SiF₃ bound to another Si through O, in which what changes is the group that leaves", "SiF₃ bound to a glass's dopant through O, in which what changes is the group that leaves", "MF₃–OM(OH)₃, in which what changes is the element M", "MF₃–OSi(OH)₃, in which what changes is the element M", "SiF₃–OSi(OH)₃ with each etchant"], "structures_ang": {"the separate cluster": ["O -0.281 1.280 1.276", "Si -0.908 -0.029 0.536", "O -2.305 0.234 -0.246", "O -1.263 -1.268 1.523", "O 0.275 -0.456 -0.522", "Si 1.671 -0.263 -1.237", "F 1.926 1.240 -1.670", "F 1.758 -1.148 -2.545", "F 2.882 -0.685 -0.307", "H -0.795 1.749 1.951", "H -2.367 0.950 -0.896", "H -0.592 -1.604 2.136"], "the reactants' complex": ["O -0.322 -1.918 1.569", "Si -0.378 -1.147 0.148", "O -1.690 -0.168 -0.021", "O -0.312 -2.337 -0.945", "O 0.857 -0.095 -0.018", "Si 1.788 1.161 -0.227", "F 1.688 2.184 0.975", "F 3.306 0.723 -0.333", "F 1.444 1.947 -1.557", "F -1.457 2.344 -0.070", "H -0.365 -1.419 2.399", "H -2.591 -0.528 0.024", "H -0.358 -2.136 -1.892", "H -1.610 1.389 -0.052"], "saddle 1": ["O 0.703 1.123 -1.821", "Si 0.461 -0.321 -1.143", "O 1.809 -1.207 -1.144", "O -0.865 -0.991 -1.783", "O 0.226 -0.135 0.526", "Si -0.779 0.708 1.596", "F -0.232 2.007 2.331", "F -1.926 -0.074 2.371", "F -1.684 1.424 0.464", "F 0.513 -0.322 2.652", "H -0.041 1.683 -2.093", "H 2.228 -1.485 -1.973", "H -1.186 -1.856 -1.484", "H 0.771 -0.553 1.502"], "intermediate 1": ["O -0.572 -1.429 1.756", "Si -0.891 -0.872 0.273", "O -1.356 -2.084 -0.690", "O -1.871 0.410 0.392", "O 0.513 -0.342 -0.516", "Si 1.460 1.382 -0.372", "F 2.700 0.543 -0.948", "F 1.030 1.304 1.172", "F 0.379 1.947 -1.410", "F 2.293 2.777 -0.220", "H -0.407 -0.818 2.491", "H -2.050 -2.706 -0.424", "H -2.183 0.872 -0.401", "H 0.955 -0.984 -1.104"], "held point 1": ["O -1.590 -0.688 2.351", "Si -0.485 -0.106 1.298", "O 0.939 -0.905 1.295", "O -0.303 1.478 1.666", "O -1.037 -0.395 -0.213", "Si 0.780 -0.023 -2.465", "F 1.754 0.188 -3.690", "F 1.010 -1.488 -1.948", "F -0.683 0.185 -3.003", "F 1.164 1.055 -1.386", "H -1.560 -0.411 3.279", "H 1.529 -0.818 2.059", "H 0.392 1.986 1.219", "H -1.910 -0.057 -0.464"], "the products' complex": ["O 0.515 -1.005 2.096", "Si 1.089 -0.549 0.639", "O 2.387 -1.522 0.470", "O 1.418 1.044 0.522", "O -0.006 -0.738 -0.577", "Si -1.887 0.938 -1.106", "F -1.758 1.010 0.463", "F -0.655 1.512 -1.900", "F -2.420 -0.442 -1.651", "F -3.061 1.959 -1.434", "H -0.292 -0.588 2.433", "H 2.944 -1.433 -0.318", "H -0.281 -1.638 -0.810", "H 2.008 1.453 1.173"]}, "run_times": ["search by a learned potential (OrbMol-v2) plus a model of solvation, 2 runs (12 to 14 atoms): 83 to 969 s each on 16 vCPUs (AMD EPYC, Intel Xeon).", "convergence of saddles, with the descents to their ends, by B3LYP-D4 in C-PCM water, in PySCF, 6 runs (14 atoms): 149 to 345 s each on 8 vCPUs (AMD EPYC, Intel Xeon).", "relaxation of the lowest candidates by B3LYP-D4 in C-PCM water, in PySCF, 4 runs (14 atoms): 96 to 379 s each on 8 vCPUs (AMD EPYC, Intel Xeon).", "vibrations by B3LYP-D4 in C-PCM water, in PySCF, 6 runs (12 to 14 atoms): 113 to 265 s each on 16 vCPUs (AMD EPYC).", "relaxation of the lowest candidates by B3LYP-D4 in C-PCM water, in PySCF, 4 runs (2 to 12 atoms): 12 to 435 s each on 4 vCPUs (AMD EPYC, Intel Xeon).", "search by a learned potential (OrbMol-v2) plus a model of solvation, 3 runs (2 to 9 atoms): 11 to 208 s each on 4 vCPUs (AMD EPYC, Intel Xeon).", "vibrations by B3LYP-D4 in C-PCM water, in PySCF, 3 runs (2 to 9 atoms): 7 to 62 s each on 4 vCPUs (AMD EPYC).", "def2-TZVPD single points in PySCF, in four functionals in SMD water, and in ωB97M-V also in C-PCM and a vacuum, 9 runs (2 to 14 atoms): 11 to 583 s each on 4 vCPUs (AMD EPYC, Intel Xeon)."]}